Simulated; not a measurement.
{"formula": "Cs2Np2O7", "space_group": "Pbam", "property": "magnetic ground state among collinear orders", "method": {"name": "r²SCAN+U (U = 1 eV on Np)", "program": "dft", "known_error": "Our tests don't give its error for the magnetic order of a compound of Np or Pu, and it can choose the wrong order, or give one to a crystal that really has none."}, "notes": ["The moments are spins alone, and a site's is that within a sphere whose radius is about 0.4 of its atom's shortest bond.", "A label such as O3 counts that element's sites, in the structure's order.", "The values with spin–orbit coupling rest on a further run, with no atom moved and the spins started along c. All the others leave it out. A small change in an actinide's spin doesn't show that the coupling matters little.", "The moments on neptunium are the spins alone, without the orbital moment, which opposes the spin and is usually as large or larger. The real moments on neptunium, and their order, may be quite different, or they may vanish.", "With spin–orbit coupling a gap in r²SCAN+U is usually too narrow, so it needn't be nearer the real one than the gap without."], "caution": "Some of these results are doubtful; see the notes after them.", "values": {"magnetic_order": "antiferromagnetic", "kind_of_order_is_decided_in_this_method": true, "net_moment_μB_per_formula_unit": 0.0, "site_moments_μB": {"Np": [0.93, -0.93], "O3": [0.03, -0.03], "O4": [0.05, -0.05]}, "with_spin_orbit": {"sizes_of_spin_moments_μB": {"Np": 0.86}}, "without_it_on_the_same_k_points": {"sizes_of_spin_moments_μB": {"Np": 0.93}}, "list_of_orders": [{"order": "the ground state's order (spins opposed in all of the Np–Np pairs at 3.43 Å, all at 4.23 Å, all at 4.28 Å and none at 6.61 Å)", "energy_meV_per_magnetic_atom": -15.4}, {"order": "spins opposed in all of the Np–Np pairs at 3.43 Å, all at 4.23 Å, all at 4.28 Å and all at 6.61 Å", "energy_meV_per_magnetic_atom": -15.4}, {"order": "spins opposed in all of the Np–Np pairs at 3.43 Å, all at 4.23 Å, none at 4.28 Å and half at 6.61 Å", "energy_meV_per_magnetic_atom": -13.1}, {"order": "spins opposed in none of the Np–Np pairs at 3.43 Å, all at 4.23 Å, all at 4.28 Å and half at 6.61 Å", "energy_meV_per_magnetic_atom": -12.5}, {"order": "parallel spins", "energy_meV_per_magnetic_atom": 0}]}, "structure": {"cell": {"a": 7.08, "b": 14.184, "c": 4.229}, "sites": [["Cs", "4g", 0.1363, 0.1757, 0], ["Np", "4h", 0.2175, 0.4466, 0.5], ["O", "2b", 0, 0, 0.5], ["O", "4g", 0.2192, 0.4457, 0], ["O", "4h", 0.1118, 0.5732, 0.5], ["O", "4h", 0.2043, 0.8217, 0.5]], "relaxed_in": "r²SCAN+U (U = 1 eV on Np)", "starting_structure": "a guess, made by putting other elements into another crystal's structure, and relaxing or resizing it with learned potentials"}, "ground_state": {"method": "r²SCAN+U", "program": "dft", "energy_above_hull_meV_per_atom": 6}, "notes_on_the_results": {"notes": ["By their coarse meshes of k-points, the list's energies can be several meV off.", "The crystal lies 6 meV per atom above another structure of this formula, one built by analogy with a form of Cs₂U₂O₇, in space group C2/m.", "Spins are opposed in all of the Np–Np pairs at 3.43 Å and in all at 4.23 Å. The pairs that O bridges at over 140° are Np–O–Np at 4.23 Å (179°) and 4.28 Å (180°), all opposed.", "This is the lowest state found from 14 collinear starts. The list's distances and energies, per Np, are from rougher runs with fewer k-points, on the structure relaxed from parallel spins. With the full k-points, and relaxed only where that promised a gain, this state lies 15.5 meV per Np below parallel spins. Relaxing this order promised next to no gain, so its structure is the one to which the parallel start relaxed. The list leaves out further states, from −10.3 up.", "The electrons with a U may settle in several states, and this is the lowest that a search found in this cell.", "The ground state's band edges weren't searched for again with spin–orbit coupling, so its gap with that may be too wide."]}}